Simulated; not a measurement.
{"film": "amorphous In–Ga–Zn oxide (In:Ga:Zn = 3:2:1)", "atoms_in_a_cell": {"In": 36, "Ga": 24, "Zn": 12, "O": 102}, "method": "Plane-wave PAW calculations in our DFT code, on periodic amorphous cells of about 72 metal atoms, which a learned potential quenched and r²SCAN relaxed. The other methods are single points there, and the nuclei are at rest. DD-PBE0 has 1/ε∞ of exact exchange, and HISS is a double range-separated hybrid. DD-RSH-CAM has Thomas and Fermi's range here, counting the d shells, which isn't fitted to ε(q) as the published method's is. In the gaps that share is 0.267 and that range 1.28 Å⁻¹, while for ε∞ DD-PBE0's share is 1.11 over r²SCAN's ε∞ of the cell. The structures are from the one k-point (¼, ¼, ¼), and the levels and masses from a 2×2×2 mesh that includes Γ. Permittivities are by perturbation theory, with the field on a shifted 2×2×2 mesh. The middle of the smooth cutoff is at 540 eV, or 510 in the hybrids and 570 in TASK, and the ageing's trials were at 330.", "film's_making": "The film is modelled by 8 cubic, periodic and stoichiometric cells of 174 atoms, with no surface and no hydrogen of their own. A learned potential cooled each from a melt, at 10 K/ps from 1,900 to 700 K, at no pressure. r²SCAN relaxed the cells to zero pressure, though a cube keeps a shear stress of about 1 GPa, and aged them: it put a vacancy (neutral, and +2) or a proton at each O, or a hydride beside each metal atom, relaxed, undid that and relaxed again, and kept any form that was over 0.04 eV lower with no O–O or metal–metal bond. A wider search can still find lower ones. A sputtered or ALD film isn't made so, and its structure may differ.", "definitions": "The gap is from the highest filled level to the lowest empty one. The former is a localised tail state, so it isn't a Tauc gap. An edge's zero is the electrostatic potential within 0.5 Å of the O nuclei, less the free atom's, as a mean. It depends on the PAW datasets, so only changes between films in one method mean anything. Those aren't band offsets, since the zero moves with O's neighbours, as a core level does. The mass is the mean of three at the conduction band's minimum, with no carriers. The ions' part is harmonic and at fixed strain, and one soft mode can raise it greatly, so a film's is its cells' median. A metal atom is bonded to each O within 2.65 Å for In, 2.4 for Ga and 2.5 for Zn. The number of atoms that a state is spread over is the inverse of the sum of their shares' squares. Bragg strength is the mean of the three largest |⟨exp(ik·r)⟩|², and crystal-like atoms are counted by Steinhardt's q₆, each for the more ordered of the cations and the anions. A cell that passed 0.35 or 25% was dropped.", "known_errors": "In one cell of InGaZnO₄, Γ alone gave gaps within 0.05 eV (1.1%) of this mesh's in r²SCAN, TASK, HSE06, PBE0, DD-RSH-CAM and G₀W₀, and finer meshes raised r²SCAN's ε∞ by 0.4%. G₀W₀'s gap there, at Γ, was 21% wider from HSE06 than from r²SCAN. Before any ageing, eight cells of InGaZnO₄ that were three times as large had mean gaps at Γ 11 ± 4% narrower in r²SCAN and 7 ± 2% in HSE06 than eight of this size (with standard errors). So the gap isn't converged in size, probably since a larger cell holds a deeper tail state. In r²SCAN those cells were 1.3 ± 0.8% denser, and their mean bonds 0.1 to 0.2% longer. For ten cells drawn at random across the films, r²SCAN in VASP (at 600 eV, with its own PAW datasets) gave gaps at Γ 1.2 to 2.7% narrower than our DFT code's, and pressures of 0.8 to 1.1 GPa, which our DFT code's stiffnesses turn into 0.8 to 1.2% more volume. With harder datasets, at 750 eV and Γ alone, one of them had −0.6 GPa.", "lab_check": "Against measured films, r²SCAN's densities of InGaZnO₄, In₂O₃ and Ga₂O₃ were 2.3% off and the peaks of six bond lengths 0.9% (root mean squares), within our bars of 5 and 2%. Ten measured gaps, of eight compositions from In:Ga:Zn 1:0:1 to Ga₂O₃, were compared with the nearest of ours. On average HSE06's were 21% too narrow, which misses our bar of 15%, r²SCAN's 56%, TASK's 25% and those of G₀W₀ on r²SCAN 6%, while HISS's were 8% too wide, DD-PBE0's 9% and DD-RSH-CAM's 34%. A measured gap is an extrapolated onset, which leaves out the tail states that set these. HSE06's changes with composition were off by 18% of the measured changes (0.14 eV), within our bar of 50%. With no bar set, for InGaZnO₄ and Ga₂O₃ the root of DD-PBE0's ε∞ was 3 to 5% under the refractive index at 620 to 980 nm, and that ε∞ with the ions' part was 1 and 10% over the static permittivity. The masses and edges weren't checked.", "cell": 8, "structure_in_r²SCAN": {"cube's_side_Å": 13.0773, "positions_Å": ["In 1.070 3.921 0.293", "In 6.802 2.471 1.623", "In 1.644 5.604 10.808", "In 5.095 4.717 12.820", "In 8.723 12.778 0.829", "In 10.780 12.355 7.630", "In 11.845 5.550 5.830", "In 7.925 1.173 7.398", "In 11.087 2.310 5.905", "In 4.335 5.274 9.179", "In 3.933 7.550 12.254", "In 10.381 2.705 9.132", "In 9.351 5.254 7.378", "In 8.376 10.620 9.091", "In 11.381 5.103 10.865", "In 2.088 12.777 9.919", "In 9.481 6.867 3.743", "In 12.940 11.346 2.289", "In 10.566 9.385 0.552", "In 4.221 2.201 7.564", "In 3.617 2.953 2.308", "In 7.804 0.758 10.900", "In 12.745 7.676 11.915", "In 5.064 0.711 12.587", "In 2.065 9.231 10.145", "In 8.187 4.383 11.025", "In 10.324 8.934 6.589", "In 1.582 0.628 0.002", "In 8.957 5.147 0.909", "In 7.835 3.769 4.764", "In 5.419 9.299 9.113", "In 6.982 10.703 12.393", "In 4.748 5.752 5.583", "In 3.260 10.799 13.047", "In 5.942 5.939 2.485", "In 12.390 6.473 2.222", "Ga 3.318 2.667 10.966", "Ga 7.012 6.570 9.344", "Ga 4.879 9.353 5.503", "Ga 12.756 12.764 5.537", "Ga 5.596 12.953 9.013", "Ga 0.178 11.013 11.958", "Ga 11.793 1.288 0.694", "Ga 12.597 3.334 3.150", "Ga 6.282 0.635 4.594", "Ga 0.511 10.124 7.530", "Ga 9.690 2.321 2.863", "Ga 9.003 8.128 11.290", "Ga 6.808 10.842 3.147", "Ga 10.564 12.450 11.309", "Ga 12.736 1.726 10.714", "Ga 2.652 5.773 2.626", "Ga 3.504 11.363 7.545", "Ga 12.543 7.418 8.233", "Ga 1.251 8.775 1.571", "Ga 10.031 10.108 3.506", "Ga 0.959 2.139 7.576", "Ga 4.309 8.648 2.604", "Ga 3.302 0.497 5.332", "Ga 7.316 7.921 6.512", "Zn 7.790 10.967 5.977", "Zn 2.383 8.113 6.763", "Zn 12.839 8.688 4.602", "Zn 9.259 12.996 4.395", "Zn 4.267 12.889 2.343", "Zn 2.034 10.578 4.581", "Zn 11.292 9.782 9.894", "Zn 7.701 8.466 1.512", "Zn 1.741 5.434 7.263", "Zn 6.608 3.698 8.126", "Zn 1.333 0.841 2.930", "Zn 1.787 3.327 5.093", "O 3.910 5.651 11.295", "O 5.858 12.455 3.292", "O 3.028 0.858 11.519", "O 12.766 1.248 6.606", "O 4.157 6.848 3.115", "O 7.992 3.326 6.898", "O 7.690 6.469 7.635", "O 8.456 2.465 10.065", "O 2.488 1.814 6.411", "O 7.639 12.666 8.867", "O 4.068 9.109 10.859", "O 2.936 6.436 6.088", "O 7.135 9.330 7.714", "O 5.394 4.052 1.798", "O 10.456 5.845 2.133", "O 3.182 8.935 1.067", "O 0.605 2.201 4.035", "O 0.886 10.462 0.548", "O 6.926 9.931 10.486", "O 1.383 7.078 2.422", "O 7.691 0.001 5.680", "O 11.088 0.933 10.356", "O 6.269 10.411 5.008", "O 6.288 5.139 4.406", "O 9.426 2.269 4.670", "O 1.925 11.052 8.577", "O 2.939 4.324 3.851", "O 12.682 11.686 7.058", "O 8.504 3.585 2.286", "O 1.251 8.492 8.397", "O 2.922 4.824 1.045", "O 13.066 5.521 12.255", "O 5.163 11.595 12.979", "O 2.931 11.878 5.853", "O 11.208 9.785 4.867", "O 0.804 9.678 3.148", "O 10.940 10.891 2.051", "O 10.932 13.029 5.346", "O 5.694 7.680 5.684", "O 9.674 4.789 9.476", "O 7.289 1.115 0.019", "O 11.819 7.048 4.216", "O 7.646 11.104 1.355", "O 0.253 6.605 6.784", "O 12.573 8.205 0.931", "O 0.694 12.268 4.097", "O 0.912 3.805 6.790", "O 13.025 9.529 10.791", "O 2.146 11.044 11.313", "O 8.573 11.104 3.989", "O 8.740 8.232 5.367", "O 11.352 10.963 12.220", "O 5.338 7.212 9.047", "O 4.896 1.450 1.450", "O 0.950 1.414 9.288", "O 9.935 4.616 12.246", "O 1.831 7.629 11.679", "O 9.371 10.816 7.113", "O 9.549 8.973 9.772", "O 2.783 12.406 1.212", "O 1.834 3.612 11.448", "O 10.440 0.441 12.979", "O 10.649 7.822 12.157", "O 1.912 2.211 1.331", "O 12.166 3.373 10.013", "O 6.068 9.211 2.371", "O 9.538 8.665 2.441", "O 4.801 2.816 12.022", "O 4.992 0.952 5.874", "O 1.077 9.420 5.883", "O 2.391 5.937 8.966", "O 10.005 1.235 7.630", "O 12.514 6.665 9.931", "O 0.006 0.175 1.472", "O 3.869 9.475 7.072", "O 7.851 6.590 2.140", "O 0.370 12.861 11.453", "O 3.197 1.011 3.588", "O 10.782 6.920 7.252", "O 5.138 11.257 8.432", "O 3.680 0.204 8.530", "O 7.238 4.351 12.897", "O 3.684 9.560 4.071", "O 4.913 4.331 7.213", "O 10.450 11.553 9.570", "O 5.320 6.749 0.469", "O 8.650 12.095 11.733", "O 10.982 3.912 7.245", "O 9.241 5.348 5.181", "O 0.238 4.604 2.091", "O 6.673 2.218 3.788", "O 7.949 6.702 10.891", "O 6.476 4.771 9.692", "O 11.918 9.234 8.011", "O 11.703 3.939 4.586", "O 9.049 0.640 2.594", "O 11.344 2.434 2.076", "O 8.419 9.072 12.830", "O 6.102 1.665 8.337", "O 12.925 2.158 12.584", "O 3.606 3.217 9.272", "O 5.851 0.129 10.796"], "greatest_shear_stress_from_being_held_cubic_GPa": 2.3}, "network_in_r²SCAN": {"percent_of_atoms_by_their_number_of_bonds": {"In": {"4": 3, "5": 39, "6": 58}, "Ga": {"4": 62, "5": 38}, "Zn": {"4": 67, "5": 33}, "O": {"3": 50, "4": 50}}, "bonds'_quartiles_Å": {"In–O": [2.102, 2.169, 2.226], "Ga–O": [1.837, 1.874, 1.927], "Zn–O": [1.952, 1.988, 2.055]}, "percent_of_linked_polyhedra_that_share": {"a corner": 76, "an edge": 24, "a face": 0}, "radius_of_a_cell's_widest_void_to_the_nuclei_Å": 2.5, "Bragg_strength": 0.16, "percent_of_crystal-like_atoms": 0, "mean_Bader_charges_e": {"In": 1.94, "Ga": 1.95, "Zn": 1.32, "O": -1.3}}, "edge_states_in_HSE06": {"highest_filled": {"atoms_that_it_is_spread_over": 16, "percent_on": {"In": 3, "Ga": 2, "Zn": 11, "O": 85}}, "lowest_empty": {"atoms_that_it_is_spread_over": 151, "percent_on": {"In": 31, "Ga": 11, "Zn": 6, "O": 52}}}, "warnings_on_these_values": ["permittivities: soft_polar_mode"], "values": {"gap, in eV": {"r²SCAN": 1.42, "TASK": 2.34, "HSE06": 2.54, "HISS": 3.45, "DD-PBE0": 3.39, "DD-RSH-CAM": 4.14, "G₀W₀ on r²SCAN": 2.93}, "valence edge against a reference at the O atoms, in eV": {"r²SCAN": -10.3, "TASK": -10.78, "HSE06": -11.15, "HISS": -12.16, "DD-PBE0": -11.68, "DD-RSH-CAM": -12.45}, "conduction edge against a reference at the O atoms, in eV": {"r²SCAN": -8.89, "TASK": -8.44, "HSE06": -8.61, "HISS": -8.71, "DD-PBE0": -8.29, "DD-RSH-CAM": -8.31}, "electron's effective mass, in m₀": {"r²SCAN": 0.227, "TASK": 0.281, "HSE06": 0.25}, "optical permittivity ε∞": {"r²SCAN": 4.1, "DD-PBE0": 3.72}, "ions' part of the static permittivity": {"r²SCAN": 9.0}, "density, in g/cm³": {"r²SCAN": 6.11}, "mean In–O bond, in Å": {"r²SCAN": 2.185}, "mean Ga–O bond, in Å": {"r²SCAN": 1.894}, "mean Zn–O bond, in Å": {"r²SCAN": 2.017}, "mean number of bonds of In": {"r²SCAN": 5.56}, "mean number of bonds of Ga": {"r²SCAN": 4.38}, "mean number of bonds of Zn": {"r²SCAN": 4.33}, "mean number of bonds of O": {"r²SCAN": 3.5}}, "ageing_in_r²SCAN": {"trials": 378, "of_which_lowered_the_cell": 0, "lower_forms_taken": 0, "each_cell's_fall_in_energy_eV": [0.0], "like_trials_afterwards_at_random_sites": 24, "falls_of_over_0.04_eV_in_those": []}, "note_on_the_runs": "A run of the ageing, or of its test, holds dozens to hundreds of relaxations, of which only the longest gives the steps and atoms below. A figure in a warning there is one run's.", "run_times": ["anneals by molecular dynamics, and relaxations with a learned potential, and not DFT, 7 runs (174 atoms): 110 to 1,109 s each on one shared H100.", "r²SCAN relaxation of the atoms and the volume, in our DFT code (174 atoms): 29 s on 16 vCPUs (AMD EPYC).", "r²SCAN relaxations that age the cell, in our DFT code, 2 runs (175 atoms): 173 to 1,208 s each on one H200.", "permittivities by perturbation theory, in r²SCAN and then DD-PBE0, in our DFT code (174 atoms): 186 s on one H200.", "single points in r²SCAN, TASK, HSE06, HISS, DD-PBE0, DD-RSH-CAM, with the search for lower states, in our DFT code (174 atoms): 214 s on one H200.", "G₀W₀ on r²SCAN, in our DFT code (174 atoms): 43 s on one H200.", "effective masses by perturbation theory, in r²SCAN, TASK and HSE06, in our DFT code (174 atoms): 24 s on one H200.", "r²SCAN relaxations that test the cell's ageing, in our DFT code (173 atoms): 100 s on one H200."]}